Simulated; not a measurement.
{"formula": "CuGaO2", "space_group": "R-3m", "property": "relaxed structure and ground state", "method": {"name": "PBE0", "program": "dft", "in_general": "The crystal is relaxed with density functional theory in a plane-wave PAW code, using PBE0, a hybrid functional with a quarter of exact exchange, with spin. DFT starts from a learned potential's guess (PET-MAD or PET-OMat) where that lies near the starting structure, and from the starting structure too where the guess goes far. A few collinear magnetic orders are tried wherever a moment survives, and the relaxation keeps the starting symmetry unless such an order lowers it. All this is at 0 K, for perfectly ordered crystals, without zero-point energy, spin–orbit coupling, a Hubbard U or long-range dispersion forces. Here r²SCAN relaxes each crystal first and searches its magnetic orders. PBE0 then relaxes it again on a coarser k-mesh, and its energy is corrected to the usual mesh by the change that r²SCAN shows between the two. In HSE06, where we tested it, that leaves an error of about 2 meV per atom in an insulator, and up to 20 in a metal. Where both functionals give a crystal no moments and a gap of over 0.15 eV, and r²SCAN shows that the coarser mesh displaces its structure, that is corrected in the same way."}, "values": {"volume_Å3_per_atom": 10.98, "density_g_per_cm3": 6.25, "formation_energy_eV_per_atom": -1.444, "band_gap_eV": 3.17, "least_direct_gap_eV": 4.56, "magnetic_order": "none"}, "structure": {"cell": {"a": 2.98, "c": 17.128}, "sites": [["Cu", "3a", 0, 0, 0], ["Ga", "3b", 0, 0, 0.5], ["O", "6c", 0, 0, 0.1082]], "relaxed_in": "PBE0", "starting_structure": "a calculated one from the Materials Project", "before_relaxation": {"space_group": "R-3m", "cell": {"a": 2.971, "c": 17.187}, "sites": [["Cu", "3a", 0, 0, 0], ["Ga", "3b", 0, 0, 0.5], ["O", "6c", 0, 0, 0.1078]]}}, "notes_on_the_results": {"notes": ["Relaxed CuGaO₂: space group R-3m, 4 atoms in the primitive cell, 10.98 Å³ per atom, 6.25 g/cm³", "Neighbours: Cu has 2 O at 1.85 Å (180° apart). Ga has 6 O at 1.99 Å [GaO₆ octahedron, angles 83 to 97°]. O has 1 Cu at 1.85 Å and 3 Ga at 1.99 Å. The shortest Cu–Cu distance is 2.98 Å, Ga–Ga 2.98 Å and Cu–Ga 3.33 Å.", "Formation energy: −1.444 eV per atom, from fcc Cu (space group Fm-3m), α-Ga (space group Cmce) and O₂ molecules.", "Magnetism: no moments.", "r²SCAN had relaxed the crystal to 10.89 Å³ per atom.", "Band gap (PBE0): 3.17 eV, indirect, from a point near k = (0.2, 0.4, 1) to Γ. The least direct gap is 4.56 eV, at Γ. On this structure r²SCAN's gap is 1.28 eV, and its least direct gap is 2.17 eV. Here k is in the reciprocal axes of the conventional cell."]}, "run_times": {"this_calculation": ["The learned potential PET-MAD, first guess at the structure, which DFT may not use (4 atoms): 10 s on 4 vCPUs (AMD EPYC).", "r²SCAN single point, 4 runs (4 atoms): from 2 s (196 k-points) to 5 s (1,600 k-points) on 4 vCPUs (AMD EPYC), summing to 15 s.", "r²SCAN relaxation (4 atoms, 256 k-points, 4 steps): 4 s on 4 vCPUs (AMD EPYC).", "PBE0 relaxation (4 atoms, 196 k-points, 5 steps): 25 s on 16 vCPUs (AMD EPYC).", "r²SCAN single point with band energies, 2 runs (4 atoms, 256 k-points): 3 s (bands at 155 k-points) and 3 s (bands at 25 k-points) on 4 vCPUs (AMD EPYC).", "PBE0 single point with band energies, 2 runs (4 atoms, 432 k-points, bands at 1 k-point): 23 to 30 s each on 16 vCPUs (AMD EPYC).", "Together these used 23 vCPU-minutes."]}}